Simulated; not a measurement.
{"formula": "NaTlHg2Cl8", "space_group": "P-1", "property": "effective masses", "method": {"name": "r²SCAN+rVV10 without spin–orbit coupling or phonons, as the bare bands' conductivity masses, averaged over each edge's carriers at 300 K", "program": "The DFT code and BoltzTraP2 26.3.1", "known_error": "In our tests against HSE06 with spin–orbit coupling, r²SCAN's mean masses were 8% off for the electrons of 12 semiconductors and 13% off for the holes of nine, which were mostly too light."}, "notes": ["A carrier's mass is the harmonic mean over directions.", "The distance to the next band is the least at one k-point, among the states within 0.1 eV of the edge.", "Coordinates of k are in the reciprocal axes of the conventional cell.", "The remaining notes are on the crystal's structure and ground state.", "The gap of a halide in r²SCAN+rVV10 is typically 25 to 35% too narrow, by our tests."], "values": {"electron_mass_mₑ": 0.83, "electron_masses_by_direction_mₑ": {"at 15° from [111]": 0.67, "at 20° from [11−1]": 0.78, "at 4° from [1−10]": 1.2}, "electron_density_of_states_mass_mₑ": 0.81, "effective_density_of_conduction_states_at_300_K_per_cm3": 1.8e+19, "conduction_bottom_at": "Γ", "distance_to_the_next_conduction_band_eV": 1.67, "hole_mass_mₑ": 1.8, "hole_masses_by_direction_mₑ": {"at 2° from [1−10]": 0.64, "at 6° from [111]": 9.6, "at 3° from [11−1]": 22}, "hole_density_of_states_mass_mₑ": 4.4, "effective_density_of_valence_states_at_300_K_per_cm3": 2.3e+20, "valence_top_at": "zone-boundary point k = (0, 0.5, 0)", "distance_to_the_next_valence_band_eV": 0.01}, "structure": {"cell": {"a": 6.234, "b": 6.609, "c": 7.901, "alpha": 93.76, "beta": 99.74, "gamma": 91.46}, "sites": [["Na", "1a", 0, 0, 0], ["Tl", "1b", 0, 0, 0.5], ["Hg", "2i", 0.4855, 0.4998, 0.7528], ["Cl", "2i", 0.2306, 0.8544, 0.2906], ["Cl", "2i", 0.2529, 0.8741, 0.7582], ["Cl", "2i", 0.2409, 0.3645, 0.5042], ["Cl", "2i", 0.2478, 0.3685, 0.0135]], "relaxed_in": "r²SCAN+rVV10", "starting_structure": "a calculated one from the Alexandria database"}, "ground_state": {"method": "r²SCAN+rVV10", "program": "dft", "energy_above_hull_meV_per_atom": 23, "magnetic_order": "none"}, "run_times": {"this_property": ["r²SCAN+rVV10 single point with band energies, 5 runs (12 atoms, 36 k-points): from 14 s (bands at 304 k-points) to 30 s (bands at 273 k-points) on 16 vCPUs (Intel Xeon), summing to 98 s.", "BoltzTraP2, band interpolation and Boltzmann transport (12 atoms, 5 bands, 628 irreducible k-points): 7 s on 4 vCPUs (AMD EPYC).", "Together these used 27 vCPU-minutes."]}}